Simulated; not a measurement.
{"formula": "MgIn5S8", "space_group": "F-43m", "property": "Bader charges", "method": {"name": "r²SCAN, with Bader's analysis of the density", "program": "our DFT code", "known_error": "In our tests on over 100 crystals, our DFT code's and VASP's mean charges of an element differed by 0.01 e in the median, and by about 0.3 e at most, in perchlorates, where our DFT code's match a calculation with all the electrons."}, "notes": ["Sites are numbered by element in the order of the structure's list, and are given only where an element's atoms differ by 0.05 e or more.", "A Bader charge is not an oxidation state: in a salt it's usually smaller, and in an alloy it also counts how the atoms share the space.", "Our own script averages the atoms' charges, and gives any maximum of the density on a bond between two like atoms of a non-metal or metalloid to those atoms.", "Electrons between the atoms, as in an electride, count as an atom's unless the density has a maximum there."], "values": {"mean_charges_e": {"Mg": 1.68, "In": 1.38, "S": -1.07}, "charges_of_unlike_sites_e": {"In1": 1.23, "In2": 1.41, "S1": -0.98, "S2": -1.16}, "mean_basin_volumes_Å3": {"Mg": 6.8, "In": 16.7, "S": 29.3}}, "structure": {"cell": {"a": 10.914}, "sites": [["Mg", "4a", 0, 0, 0], ["In", "4c", 0.25, 0.25, 0.25], ["In", "16e", 0.6272, 0.6272, 0.6272], ["S", "16e", 0.3837, 0.3837, 0.3837], ["S", "16e", 0.8686, 0.8686, 0.8686]], "relaxed_in": "r²SCAN", "starting_structure": "a calculated one from the Alexandria database"}, "ground_state": {"method": "r²SCAN", "program": "our DFT code", "energy_above_hull_meV_per_atom": 39, "magnetic_order": "none"}, "notes_on_the_results": {"notes": ["The remaining notes are on the crystal's structure and ground state.", "The ground state's Fermi level lies about 1.4 eV above a gap of about 1.2 eV, with 1 electron between them for every 14 atoms."]}, "run_times": {"this_property": ["Our DFT code, r²SCAN single point with Bader charges (14 atoms, 7×7×7 k-mesh): 29 s on 4 vCPUs (AMD EPYC)."]}}